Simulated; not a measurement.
{"formula": "Ta14NbW", "space_group": "Cmmm", "property": "relaxed structure and formation energy", "method": {"name": "r²SCAN", "program": "dft", "known_error": "On alloys and other crystals with few anions or none in our tests, it missed measured formation enthalpies by 0.05 eV per atom and volumes by 1.5% on average. Its competing phases and elements may have used any of our builds. Put on one zero, their energies agreed within 0.13 meV per atom in nine of ten, but about one magnetic run in fifty ended in another state."}, "notes": ["A learned potential took the relaxation's first steps, and DFT finished it. No distortion of lower symmetry was looked for, except any that an order of spins or orbitals brings, so the crystal may be unstable against one.", "The values with spin–orbit coupling rest on a further run, with no atom moved. All the others leave it out.", "The hull is built from a list of measured and predicted phases of these elements, in the same method. Most of those were relaxed by a learned potential and then loosely by DFT, which in a few left the potential's cell as it was.", "In our tests the cohesive energies of 22 transition metals missed by 0.4 eV per atom on average, and a compound carries its elements' errors in proportion.", "The states at the Fermi level are averaged over about 0.1 eV.", "A label such as Ta1 counts that element's sites, in the structure's order.", "The formation energy is relative to bcc Ta, bcc Nb and bcc W.", "Our list of phases has no other structure of this formula, so none was compared."], "values": {"formation_energy_eV_per_atom": -0.012, "energy_above_hull_meV_per_atom": 11, "cohesive_energy_eV_per_atom": 7.87, "band_gap_eV": 0.0, "states_at_fermi_level_per_eV_per_atom": 1.13, "unenhanced_sommerfeld_coefficient_mJ_per_K2_per_mol_of_atoms": 2.67, "density_g_per_cm3": 16.31, "volume_Å3_per_atom": 17.88, "magnetic_order": "none", "formation_energy_with_spin_orbit_eV_per_atom": -0.012, "band_gap_with_spin_orbit_eV": 0.0, "states_at_fermi_level_with_spin_orbit_per_eV_per_atom": 1.16, "dimensions_of_bonding": 3, "is_polar": false, "nearest_neighbours_Å": {"Ta–W": 2.79, "Ta–Nb": 2.81, "Ta–Ta": 2.83}, "neighbours": {"Ta1, Ta2 and Ta3": "14 Ta (8 at 2.83 to 2.91 and 6 at 3.27 to 3.34 Å)", "Ta4": "2 Nb at 2.86 Å, 2 W at 2.86 Å and 10 Ta (4 at 2.87, 4 at 3.25 and 2 at 3.30 Å)", "Ta5": "12 Ta (8 at 2.83 to 2.87 and 4 at 3.27 to 3.30 Å), 1 Nb at 3.31 Å and 1 W at 3.31 Å", "Ta6": "1 W at 2.79 Å, 1 Nb at 2.81 Å and 12 Ta at 2.85 to 3.34 Å", "Nb": "12 Ta (4 at 2.81, 4 at 2.86 and 4 at 3.31 Å) and 2 W at 3.30 Å", "W": "12 Ta (4 at 2.79, 4 at 2.86 and 4 at 3.31 Å) and 2 Nb at 3.30 Å"}, "lowest_mixture_of_other_formulas": [{"formula": "Ta", "space_group": "P-42_1m", "share_of_atoms": 0.646, "formation_energy_eV_per_atom": -0.01, "lies_below_the_elements_reference": true, "structure_is_from": "the Materials Project"}, {"formula": "Ta3W", "space_group": "Immm", "share_of_atoms": 0.25, "formation_energy_eV_per_atom": -0.064, "structure_is_from": "Alexandria"}, {"formula": "Ta2Nb3", "space_group": "C2/m", "share_of_atoms": 0.104, "formation_energy_eV_per_atom": -0.005, "structure_is_by_analogy": true}], "energy_above_that_mixture_meV_per_atom": 11}, "structure": {"cell": {"a": 6.592, "b": 9.33, "c": 9.306}, "sites": [["Ta", "2a", 0, 0, 0], ["Ta", "2b", 0.5, 0, 0], ["Ta", "4e", 0.25, 0.25, 0], ["Ta", "4f", 0.25, 0.25, 0.5], ["Ta", "8n", 0, 0.2504, 0.2473], ["Ta", "8o", 0.2473, 0, 0.2566], ["Nb", "2c", 0.5, 0, 0.5], ["W", "2d", 0, 0, 0.5]], "relaxed_in": "r²SCAN", "before_relaxation": {"source": "a calculated one from the Alexandria database", "space_group": "Cmmm", "cell": {"a": 6.645, "b": 9.347, "c": 9.354}, "sites": [["Ta", "2a", 0, 0, 0], ["Ta", "2b", 0.5, 0, 0], ["Ta", "4e", 0.25, 0.25, 0], ["Ta", "4f", 0.25, 0.25, 0.5], ["Ta", "8n", 0, 0.2504, 0.247], ["Ta", "8o", 0.2474, 0, 0.256], ["Nb", "2c", 0.5, 0, 0.5], ["W", "2d", 0, 0, 0.5]]}}, "notes_on_the_results": {"notes": ["The relaxed crystal is itself among the listed phases, one from Alexandria.", "No lower state came from starting with parallel or opposed spins."]}, "run_times": {"relaxation_and_ground_state": ["The learned potential PET-MAD, first guess at the structure, which DFT may not use (16 atoms): 16 s on 4 vCPUs (AMD EPYC).", "r²SCAN single point, 2 runs (16 atoms): 9 s (108 k-points, light settings) and 14 s (32 k-points, spin-polarised) on 4 vCPUs (AMD EPYC).", "r²SCAN single point, 22 runs (16 atoms): from 5 s to 68 s (both of those: 108 k-points, spin-polarised, light settings) on 16 vCPUs, summing to 5.2 min.", "r²SCAN relaxation, 2 runs (16 atoms, 5 steps): 8 s (144 k-points) and 55 s (800 k-points) on 16 vCPUs.", "r²SCAN single point with band energies (16 atoms, 144 k-points, bands at 140 k-points): 13 s on 16 vCPUs (AMD EPYC).", "r²SCAN single point with density of states (16 atoms, 108 k-points, 864-point k-mesh for the density of states): 20 s on 16 vCPUs (Intel Xeon).", "r²SCAN+SOC single point with density of states (16 atoms, 108 k-points, 864-point k-mesh for the density of states): 72 s on 16 vCPUs (Intel Xeon).", "Together these used 2.2 vCPU-hours."]}}